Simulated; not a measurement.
{"formula": "Ac2SnCl2", "space_group": "P-3m1", "property": "relaxed structure and formation energy", "method": {"name": "r²SCAN+rVV10", "program": "dft", "known_error": "On compounds with a large volume per atom in our tests, it missed measured formation enthalpies by 0.06 eV per atom and volumes by 1.7% on average."}, "notes": ["A learned potential took the relaxation's first steps, and DFT finished it. No distortion of lower symmetry was looked for, except any that an order of spins or orbitals brings, so the crystal may be unstable against one.", "The values with spin–orbit coupling rest on a further run, with no atom moved. All the others leave it out.", "The hull is built from a list of measured and predicted phases of these elements, in the same method. Most of those were relaxed by a learned potential and then loosely by DFT, which in a few left the potential's cell as it was.", "The formation energy is relative to fcc Ac, grey Sn and Cl₂ molecules.", "Our list of phases has no other structure of this formula, so none was compared.", "Actinium has no stable isotope, so this crystal is radioactive."], "caution": "Some of these results are doubtful; see the notes after them.", "values": {"formation_energy_eV_per_atom": -1.979, "energy_above_hull_meV_per_atom": 12, "cohesive_energy_eV_per_atom": 4.73, "band_gap_eV": 0.72, "gap_is_direct": false, "least_direct_gap_eV": 0.91, "density_g_per_cm3": 6.35, "volume_Å3_per_atom": 33.64, "magnetic_order": "none", "formation_energy_with_spin_orbit_eV_per_atom": -1.973, "band_gap_with_spin_orbit_eV": 0.63, "least_direct_gap_with_spin_orbit_eV": 0.85, "dimensions_of_bonding": 3, "is_polar": false, "nearest_neighbours_Å": {"Ac–Cl": 3.12, "Ac–Sn": 3.35}, "neighbours": {"Ac": "4 Cl (3 at 3.12 and 1 at 3.19 Å) and 3 Sn at 3.35 Å [AcCl₄, all to one side, with angles of 65 and 103°]", "Sn": "6 Ac at 3.35 Å [octahedron, angles 87 to 93°]", "Cl": "4 Ac (3 at 3.12 and 1 at 3.19 Å)"}, "lowest_mixture_of_other_formulas": [{"formula": "AcCl3", "space_group": "P6_3/m", "share_of_atoms": 0.533, "formation_energy_eV_per_atom": -2.962, "structure_is_from": "the Materials Project"}, {"formula": "Ac4Sn3", "space_group": "I-43d", "share_of_atoms": 0.467, "formation_energy_eV_per_atom": -0.882, "structure_is_by_analogy": true}], "energy_above_that_mixture_meV_per_atom": 12}, "structure": {"cell": {"a": 4.877, "c": 8.165}, "sites": [["Ac", "2d", "1/3", "2/3", 0.223], ["Sn", "1a", 0, 0, 0], ["Cl", "2d", "1/3", "2/3", 0.6139]], "relaxed_in": "r²SCAN+rVV10", "before_relaxation": {"source": "a calculated one from the Alexandria database", "space_group": "P-3m1", "cell": {"a": 4.889, "c": 8.274}, "sites": [["Ac", "2d", "1/3", "2/3", 0.2215], ["Sn", "1a", 0, 0, 0], ["Cl", "2d", "1/3", "2/3", 0.6161]]}}, "notes_on_the_results": {"notes": ["Through its 4 Cl, Ac shares edges with 3 Ac, and corners with 6 Ac (Ac–Cl–Ac 103°). That count leaves out Sn.", "The relaxed crystal is itself among the listed phases, one from Alexandria.", "No moments survive from a start with parallel spins.", "The band gap is indirect, from a point near k = (0.06, 0, 0.29) to M. The least direct gap lies at M. Here k is in the reciprocal axes of the conventional cell.", "At its size, the gap in r²SCAN+rVV10 is typically 20 to 40% too narrow, by our tests, and can be under half the real one."]}, "run_times": {"relaxation_and_ground_state": ["The learned potential PET-MAD, first guess at the structure, which DFT may not use (5 atoms): 12 s on 4 vCPUs (AMD EPYC).", "r²SCAN+rVV10 single point, 3 runs (5 atoms): from 9 s (75 k-points) to 26 s (75 k-points, spin-polarised) on 4 vCPUs (Intel Xeon), summing to 54 s.", "r²SCAN+rVV10 relaxation (5 atoms, 144 k-points, 9 steps): 2.5 min on 4 vCPUs (Intel Xeon).", "r²SCAN+rVV10 single point with band energies, 2 runs (5 atoms, 196 k-points): 27 s (bands at 126 k-points) and 38 s (bands at 38 k-points) on 4 vCPUs (Intel Xeon).", "r²SCAN+rVV10+SOC single point with band energies (5 atoms, 75 k-points, bands at 10 k-points): 47 s on 4 vCPUs (Intel Xeon).", "Together these used 22 vCPU-minutes."]}}